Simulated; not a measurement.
{"step": "MoOI2* → MoOI* + I*", "face": "tetragonal MoSi₂(112)", "about": "Part of a network of reactions for the thermal atomic layer deposition of MoSi2 on itself. The slab was cut from the crystal at rev-vdW-DF2's lattice (a = 3.215, c = 7.867 Å), and is 8.3 Å thick, with its lowest 57% of atoms held and Si outermost. In rev-vdW-DF2 it had the lowest surface energy of 19 endings of 9 low-index faces that aren't polar, each in its smallest cell, at chemical potentials midway between those of the film's equilibria with its two neighbouring solids. In rev-vdW-DF2's tests of this slab with Cl, CO and an adatom, a finer k-mesh than the energies' moved an energy of adsorption by up to 0.02 eV (1.8%), a wider cell (where the site was the same) by 0.03 eV (2.3%), and more held layers by 0.09 eV (7.4%), where the percentages are of those energies' mean size. Its outer atoms shift off their symmetric places, in patterns that lie within 0.02 eV a cell of one another. The film is taken to be this form of the crystal, though it may grow in another, or be amorphous.", "method": "Plane-wave PAW DFT in our DFT code. rev-vdW-DF2 made the structures and vibrations, from starts that learned potentials proposed, and r²SCAN+rVV10, optB88-vdW and RPBE are single points on those structures. optB88-vdW is close kin to rev-vdW-DF2, so their agreement shows little, and RPBE has no dispersion, so it binds large fragments too weakly. A star marks what is adsorbed. Each fragment is alone in its cell on a clean face, where a film that grows is crowded and rough. Energies are electronic, with no zero-point energy unless they say so. The slab is Mo24Si60, with its lowest 48 atoms held, in a cell of 1.24 nm² by 25 Å, with a dipole correction. Its k-mesh is 2×2 shifted for structures and 3×3 for energies, which are extrapolated from a Gaussian smearing of 0.2 eV. Each energy had a search for lower electronic states. rev-vdW-DF2's also tested for a magnet, and the other methods have spin only where it found one. Wavenumbers are with the slab held still, so by the reduced mass the stretch of a bond to one of its atoms is too low, by up to about half where that atom is much the lighter. Reactants and products are each at their lowest found, and apart, from runs that aren't among those timed here. Atoms count as bonded within 1.22 times the sum of their covalent radii plus 0.1 Å, and hollows of different stacking aren't told apart.", "search": "The learned potential PET-MAD began 18 scans and 40 guesses with the bonds half made, and refined the lowest, which it also tried at 24 other places. Another learned potential climbed from 32 copies of the lowest tops. DFT tried 4 of the lowest paths, and a lower one may exist. Moves between sites and conformers are taken to be faster than the step. One calculator jumped between all these structures, which is the likely cause of any warning on its trajectory's energy.", "known_errors": ["Against 15 barriers of small molecules on Ru, Rh, Ir and NiAl, derived from measurements (three are those of functionals that match molecular beams, one of them RPBE), the mean absolute error was 0.41 eV (46% of the mean size) in rev-vdW-DF2, 0.50 (55%) in r²SCAN+rVV10, 0.35 (39%) in optB88-vdW and 0.16 (18%) in RPBE. On average rev-vdW-DF2 put the 7 from the gas 0.56 eV (77%) too low, the 5 splittings on the surface 0.29 eV (31%) too low and the 3 recombinations 0.28 eV (22%) too high. In rev-vdW-DF2, 29 differences between them of over 0.2 eV (0.87 on average) were 58% off, and 86% had the right sign. So rev-vdW-DF2 missed our pass mark (0.2 eV and 25%, with differences under 50% off and 85% right in sign). RPBE met it. Trends between faces are barely tested. No measured case had a halogen, a precursor or a large ligand, or was on Mo or a silicide.", "In all 26 whole reactions that were checked against tabulated enthalpies (of metal halides, carbonyls and RuO₄), all four methods put the way from the gaseous precursor to the film too far uphill, by a mean 1.6 to 1.9 eV a molecule (47% to 57% of the mean size). Their spread doesn't show this error, and how it's shared among the steps is unknown.", "A random 162 steps were searched again on PET-MAD alone, about three times as hard and from another seed. In rev-vdW-DF2 its top was over 0.1 eV lower (about 14% of a typical barrier) in 24, and that much higher in 11. Only 10 of the lower ones were converged saddles that lead to the products, and those were at most 0.5 eV lower.", "As a test of the program alone, VASP made r²SCAN+rVV10 single points on the same structures for 1099 steps of smaller fragments without spin. Its barriers differed from our DFT code's by a mean 0.004 eV (0.6% of their mean size), and by at most 0.03."], "outcome": "On the lowest proposed path DFT found no saddle, and its start relaxed straight to the products. The top is no stationary point: DFT relaxed it with its reacting coordinates held where PET-MAD's path was highest, and with springs on any other bond within the adsorbate that was about to part.", "top_above_the_reactants_eV": {"rev-vdW-DF2": -0.08, "r²SCAN+rVV10": -0.02, "optB88-vdW": -0.09, "RPBE": -0.28, "range": "0.26 eV, 221% of their mean size (0.07 eV without RPBE)"}, "reaction_energy_eV": {"rev-vdW-DF2": -0.42, "r²SCAN+rVV10": -0.4, "optB88-vdW": -0.46, "RPBE": -0.73, "range": "0.33 eV, 66% of their mean size (0.06 eV without RPBE)", "signs": "agree"}, "rates": {"about": "By transition-state theory, at kT/h over the highest in free energy of the top and the two sides, with no tunnelling, diffusion or count of equivalent paths. Where two fragments meet, a constant is per site, and is to be multiplied by both coverages. The adsorbate's atoms vibrate harmonically on a rigid slab, with imaginary modes and those under 50 cm⁻¹ raised to that, which understates the entropy of what is loosely bound.", "°C": [200, 300, 400], "forward": {"rev-vdW-DF2_zero_point_change_to_the_top_eV": -0.01, "rev-vdW-DF2_prefactor_over_the_top_at_300_°C_per_s": "3.1e+12", "log10_rate_constant_per_s": {"rev-vdW-DF2": [13.0, 13.1, 13.1], "r²SCAN+rVV10": [12.8, 12.8, 12.7], "optB88-vdW": [13.0, 13.1, 13.1], "RPBE": [13.0, 13.1, 13.1], "range": [0.2, 0.3, 0.4], "range_without_RPBE": [0.2, 0.3, 0.4]}}, "backward": {"rev-vdW-DF2_zero_point_change_to_the_top_eV": -0.01, "rev-vdW-DF2_prefactor_over_the_top_at_300_°C_per_s": "2.1e+12", "log10_rate_constant_per_s": {"rev-vdW-DF2": [8.3, 9.2, 9.8], "r²SCAN+rVV10": [8.4, 9.1, 9.6], "optB88-vdW": [7.9, 8.8, 9.5], "RPBE": [5.1, 6.5, 7.5], "range": [3.3, 2.7, 2.3], "range_without_RPBE": [0.5, 0.4, 0.3]}}}, "in_rev-vdW-DF2": {"apart": {"MoOI2*": "Mo to 2 Mo and 4 Si; I to 1 Si (×2); O to 1 Mo and 1 Si", "MoOI*": "Mo to 2 Mo and 5 Si; O to 1 Si", "I*": "I to 1 Si"}, "along_the_path": {"top": {"eV_against_the_top_on_the_structures_mesh": 0.0, "parting_Mo1–I2_Å": 3.42, "bonded": "Mo to 2 Mo and 5 Si; I to 1 Si (×2); O to 1 Si"}, "after": {"eV_against_the_top_on_the_structures_mesh": -0.1, "parting_Mo1–I2_Å": 4.58, "bonded": "Mo to 2 Mo and 5 Si; I to 1 Si (×2); O to 1 Si"}}, "at_the_top": {"bonds_to_the_slab_Å": {"Mo1–Si(s)": [2.52, 2.52, 2.55, 2.57, 2.72], "Mo1–Mo(s)": [3.11, 3.32], "I2–Si(s)": [2.67], "I3–Si(s)": [2.71], "O4–Si(s)": [1.65]}, "own_bonds_Å": {"Mo1–I3": 2.86, "Mo1–O4": 2.02}, "bader_charge_e": -1.4, "bader_charges_e": {"Mo1": 0.67, "I2": -0.37, "I3": -0.35, "O4": -1.36}, "work_function_eV": {"clean": 4.58, "with_it": 5.0}, "d_band_centre_of_the_bonded_atoms_when_clean_eV": -0.28, "largest_move_of_a_slab_atom_Å": 0.52, "wavenumbers_cm-1": "6 24 36 49 93 107 155 169 194 221 431 657", "structure_Å": "Mo1 0.00 0.00 0.76; I2 0.87 2.78 2.55; I3 1.16 -1.71 2.73; O4 -1.77 0.59 1.54; Si(s) 0.10 -0.09 -1.76; Mo(s) 2.55 -0.87 -1.17; Mo(s) -0.66 2.32 -1.21; Si(s) -1.53 -1.66 -0.48; Si(s) 1.67 1.47 -0.41; Si(s) 0.86 -2.31 0.10; Si(s) -2.46 0.97 0.10; Si(s) 1.02 3.87 0.12"}}, "notes": ["Another path has a saddle in rev-vdW-DF2, at +0.18 eV from this top.", "In rev-vdW-DF2, optB88-vdW, RPBE the top lies below the reactants or the products, so the barrier is only the rise to the higher of those."], "doubts": ["Some of these results are doubtful; see the notes after them."], "notes_on_the_results": {"doubts": ["The top moves distant atoms of the slab by up to 0.46 Å, so its energy may include a change of the face itself."]}, "run_times": ["a search for a fragment's poses with the learned potential PET-MAD (88 atoms): 761 s on 16 vCPUs (Intel Xeon).", "a search for a step's saddles with the learned potential PET-MAD (88 atoms): 1,387 s on 16 vCPUs (Intel Xeon).", "rev-vdW-DF2 search for a saddle and its ends in our DFT code, with the learned potential PET-MAD choosing the steps, 2 runs (88 atoms): 419 to 1,680 s each on 16 vCPUs (AMD EPYC, Intel Xeon).", "rev-vdW-DF2 relaxation of a slab in our DFT code (84 atoms): 23 s on 16 vCPUs (AMD EPYC).", "rev-vdW-DF2 single point on a slab in our DFT code, with a search for lower electronic states, 3 runs (84 to 88 atoms): 16 to 535 s each on 16 vCPUs (AMD EPYC).", "r²SCAN+rVV10 single point on a slab in our DFT code, with a search for lower electronic states, 2 runs (84 to 88 atoms): 92 to 243 s each on 16 vCPUs (AMD EPYC).", "optB88-vdW single point on a slab in our DFT code, with a search for lower electronic states, 2 runs (84 to 88 atoms): 29 to 41 s each on 16 vCPUs (AMD EPYC).", "RPBE single point on a slab in our DFT code, with a search for lower electronic states, 2 runs (84 to 88 atoms): 34 to 41 s each on 16 vCPUs (AMD EPYC).", "searches for saddles and their ends with a learned potential, and not DFT (88 atoms): 23 s on one shared H100.", "rev-vdW-DF2 force constants of an adsorbate by finite differences in our DFT code (88 atoms): 283 s on 16 vCPUs (AMD EPYC)."]}